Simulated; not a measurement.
{"formula": "La5Ge2Sb", "space_group": "I4/mcm", "property": "relaxed structure and formation energy", "method": {"name": "r²SCAN", "program": "dft", "known_error": "On alloys and other crystals with few anions or none in our tests, it missed measured formation enthalpies by 0.05 eV per atom and volumes by 1.5% on average. Its competing phases and elements may have used any of our builds. Put on one zero, their energies agreed within 0.13 meV per atom in nine of ten, but about one magnetic run in fifty ended in another state."}, "notes": ["A learned potential took the relaxation's first steps, and DFT finished it. No distortion of lower symmetry was looked for, except any that an order of spins or orbitals brings, so the crystal may be unstable against one.", "The values with spin–orbit coupling rest on a further run, with no atom moved and the spins started along c. All the others leave it out.", "The hull is built from a list of measured and predicted phases of these elements, in the same method. Most of those were relaxed by a learned potential and then loosely by DFT, which in a few left the potential's cell as it was.", "The states at the Fermi level are averaged over about 0.1 eV.", "A label such as La1 counts that element's sites, in the structure's order.", "The formation energy is relative to double hcp La, diamond Ge and rhombohedral Sb.", "Our list of phases has no other structure of this formula, so none was compared.", "r²SCAN can give a metal moments that are too large, or that the real one lacks, and can choose the wrong order."], "values": {"formation_energy_eV_per_atom": -0.954, "energy_above_hull_meV_per_atom": 25, "cohesive_energy_eV_per_atom": 4.7, "band_gap_eV": 0.0, "states_at_fermi_level_per_eV_per_atom": 0.77, "unenhanced_sommerfeld_coefficient_mJ_per_K2_per_mol_of_atoms": 1.82, "density_g_per_cm3": 6.39, "volume_Å3_per_atom": 31.21, "magnetic_order": "ferromagnetic", "kind_of_order_is_decided_in_this_method": true, "net_moment_μB_per_formula_unit": 3.63, "formation_energy_with_spin_orbit_eV_per_atom": -0.956, "band_gap_with_spin_orbit_eV": 0.0, "states_at_fermi_level_with_spin_orbit_per_eV_per_atom": 0.77, "dimensions_of_bonding": 3, "is_polar": false, "nearest_neighbours_Å": {"La–Ge": 3.07, "La–Sb": 3.52}, "neighbours": {"La1": "4 Ge at 3.18 Å, 2 Sb at 3.59 Å and 8 La at 3.75 Å", "La2": "3 Ge (1 at 3.07 and 2 at 3.25 Å), 2 Sb at 3.52 Å and 4 La (1 at 3.68, 2 at 3.75 and 1 at 3.83 Å)", "Ge": "8 La (2 at 3.07, 2 at 3.18 and 4 at 3.25 Å)", "Sb": "10 La (8 at 3.52 and 2 at 3.59 Å)"}, "shortest_distances_of_other_pairs_Å": {"Ge–Ge": 3.51}, "lowest_mixture_of_other_formulas": [{"formula": "La5GeSb2", "space_group": "Pnma", "share_of_atoms": 0.5, "formation_energy_eV_per_atom": -1.101, "structure_is_by_analogy": true}, {"formula": "La4Ge3", "space_group": "I-43d", "share_of_atoms": 0.292, "formation_energy_eV_per_atom": -0.974, "structure_is_by_analogy": true}, {"formula": "La7Ge3", "space_group": "P6_3mc", "share_of_atoms": 0.208, "formation_energy_eV_per_atom": -0.696, "structure_is_from": "Alexandria"}], "energy_above_that_mixture_meV_per_atom": 25}, "structure": {"cell": {"a": 8.345, "c": 14.344}, "sites": [["La", "4c", 0, 0, 0], ["La", "16l", 0.1561, 0.6561, 0.1412], ["Ge", "8h", 0.3512, 0.8512, 0], ["Sb", "4a", 0, 0, 0.25]], "relaxed_in": "r²SCAN", "before_relaxation": {"source": "a calculated one from the Alexandria database", "space_group": "I4/mcm", "cell": {"a": 8.303, "c": 14.211}, "sites": [["La", "4c", 0, 0, 0], ["La", "16l", 0.158, 0.658, 0.1415], ["Ge", "8h", 0.3567, 0.8567, 0], ["Sb", "4a", 0, 0, 0.25]]}}, "notes_on_the_results": {"notes": ["The relaxed crystal is itself among the listed phases, one from Alexandria."]}, "run_times": {"relaxation_and_ground_state": ["The learned potential PET-MAD, first guess at the structure, which DFT may not use (16 atoms): 16 s on 4 vCPUs (AMD EPYC).", "r²SCAN single point, 2 runs (16 atoms): 15 s (5×5×5 k-mesh, light settings) and 32 s (3×3×3 k-mesh, spin-polarised) on 4 vCPUs (AMD EPYC).", "r²SCAN single point, 17 runs (spin-polarised): from 16 s (16 atoms, 128 k-points, light settings) to 3.0 min (16 atoms, 5×5×5 k-mesh, light settings) on 16 vCPUs (AMD EPYC), summing to 19 min.", "r²SCAN relaxation, 2 runs (75 k-points, spin-polarised, 5 steps): 31 s (16 atoms) and 83 s (32 atoms) on 16 vCPUs (AMD EPYC).", "r²SCAN single point with band energies, 4 runs (16 atoms, 200 k-points, spin-polarised): from 31 s (bands at 6 k-points) to 61 s (bands at 61 k-points) on 16 vCPUs (AMD EPYC), summing to 2.6 min.", "r²SCAN single point with density of states (16 atoms, 75 k-points, 600-point k-mesh for the density of states, spin-polarised): 45 s on 16 vCPUs (AMD EPYC).", "r²SCAN+SOC single point with density of states (16 atoms, 75 k-points, 600-point k-mesh for the density of states): 2.5 min on 16 vCPUs (AMD EPYC).", "Together these used 7.1 vCPU-hours."]}}